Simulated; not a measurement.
{"film": "amorphous Ga–Zn oxide (Ga:Zn = 5:1)", "defect": "one or two trapped holes", "series": "Trapped holes in amorphous Ga–Zn oxide (Ga:Zn = 5:1), from site to site", "method": "Plane-wave PAW DFT in our DFT code, at the one k-point (¼, ¼, ¼) and at the film's own fixed lattice. r²SCAN found the structures, with the middle of a smooth cutoff at 330 eV in the searches and then at 540 eV. HSE06, DD-PBE0 and HISS are single points at those structures, at 510 eV. DD-PBE0 has 1/ε∞ = 0.309 of exact exchange, by the film's calculated ε∞, and HISS is a double range-separated hybrid. An even number of electrons was relaxed without spin, and then tested for a lower magnetic state in r²SCAN, but not in the hybrids. \"HSE06, relaxed\" is no single point, but has each structure converged again in HSE06. At each charge DFT relaxed starting structures about the site. Where a first round of those gave a form of the wanted sort, with an even number of electrons, a learned potential proposed more. The lowest form of that sort was taken, which needn't be the lowest in the cell. Where hops were searched, it then settled, step by step, into any lower minimum that it reaches with its charge kept, either over less than 0.2 eV or, if that minimum is no hop away, by a way no higher than its lowest hop. The film wasn't annealed about it. No atom comes or goes, and charge 0 is the perfect film. At +2 two O are bonded, as a peroxide. The first starts lay within about 3.5 Å of the chosen O, and were followed wherever they relaxed to. At +1 one hole is trapped, within 4.2 Å of the chosen O, and may lie on other atoms. A single hole counts as trapped if two atoms have at least 0.45 of its spin in r²SCAN, by Hirshfeld's moments. r²SCAN tends to spread a hole, and to distort the film too little about it. It may find none where a hybrid would, and the hybrids' single points may bind one too weakly. That, or a missed form, would make the correlation energy U too low. So a hole was also relaxed in HSE06 directly, with the metals pushed back from one O near the defect, and the spin set there. It began from r²SCAN's lowest minimum, or from the form with no hole, and r²SCAN's starts may include its result. In \"HSE06, relaxed\", levels and comparisons between sites take the lower of the two forms, unless that hole went over 4.2 Å away. Where it's over 0.1 eV the lower, those comparisons leave out the other methods' values that involve this charge, as a film's means always do. They leave out those values in every method where HSE06's hole didn't stay at the defect, and r²SCAN's lies over 0.2 eV above one that spread or went elsewhere. A formation energy has the Fermi level at the same method's conduction edge and has Kumagai and Oba's correction for a charge's images. A level (q/q′) is the Fermi level at which those charges' lowest forms tie. Unless they say otherwise, levels are counted from the same method's conduction edge in the perfect cell, with its atoms at rest, so a positive one is in the band. The valence edge is that cell's highest filled level, and a level under it means that the holes would rather be in the band. Two charges' forms may lie at different places, and what is calculated from both then includes the energy of that move. The edges are from a 2×2×2 mesh through Γ. Electrons that spread over more than a quarter of the atoms are the band's, and give no value. Atoms' charges and spins, lengths and harmonic wavenumbers are r²SCAN's, the last with all but the defect's own atoms held. A free energy adds the ideal gases, those atoms' modes and an O₂'s spin states, less the chosen O's three modes for each O of the film that those atoms include or replace, and no other change in the film's vibrations or edges. To see whether the glass itself had relaxed, each of r²SCAN's forms was undone and relaxed, which can miss a gain. A form one hop away wasn't, and may include one. It's the end of a hop that was recorded, and others may end lower. In, Ga and Zn count as bonded to O, F or N within 2.65, 2.35 and 2.5 Å, and to Cl within 0.35 more. Two anions are bonded within 2.1 Å, or 2.3 with Cl. A metal's count of O leaves out an added O₂. Its bond to O is broken or made if it passes that length by 0.15 Å on both sides. Coordinates are in Å from the middle of the defect's anions, or from the O that has most of a lone hole, as are a form's distances to the chosen site and to other forms. The film's change leaves out any atom that is added or taken out, with its bonds.", "film's_making": "The film is modelled by 8 cubic, periodic and stoichiometric cells of 174 atoms, with no surface and no hydrogen of their own. A learned potential cooled each from a melt, at 10 K/ps from 1,900 to 700 K, at no pressure. r²SCAN relaxed the cells to zero pressure, though a cube keeps a shear stress of about 1 GPa, and aged them: it put a vacancy (neutral, and +2) or a proton at each O, or a hydride beside each metal atom, relaxed, undid that and relaxed again, and kept any form that was over 0.04 eV lower with no O–O or metal–metal bond. A wider search can still find lower ones. A sputtered or ALD film isn't made so, and its structure may differ.", "known_errors": "At 30 sites of ten such defects in three compositions, r²SCAN's search was repeated with up to twice the starts and other random shakes. Of their 55 forms, 51 kept their energy within 0.05 eV. The other four differed by 0.3 to 0.5 eV (20 to 35% of r²SCAN's mean gap), two each way, so a search can miss a lower form. In cells four times as large, relaxed again in r²SCAN at the lower cutoff and with no new search, 55 formation energies moved by 0.13 eV, and 39 levels by 0.12 (root mean squares; both about 9% of that gap). Those of charged added O, of two holes and of two trapped electrons moved by up to 0.5. One lone hole spread further there. At the same structures, 16 r²SCAN levels differed in VASP by 0.04 eV, and 47 formation energies by 0.08 (root mean squares; 3 and 6% of that gap). From each method's conduction edge, 27 two-electron levels of added O, and of N, F or Cl in an O's place, lay on average 0.60 eV higher in r²SCAN than in the RPA with G₀W₀'s edge, and 0.42 higher in HSE06 (20 and 14% of G₀W₀'s gap). DD-PBE0's and HISS's differed from the RPA's by 2 and 4% of it (root mean squares).", "lab_check": "No energy or level of this defect in an amorphous film was compared with a measurement, so those and their trends with composition are unchecked. We found no sound measured energy of a peroxide of In, Ga or Zn. In crystals, the enthalpies of making Li₂O₂, SrO₂ and BaO₂ from their metals' oxides and O₂ were compared with measured ones, at 298 K and with r²SCAN's harmonic modes. HSE06's were too high by 0.29 eV for each added O (a root mean square; 49% of their size), which misses our bar of 0.2 eV, DD-PBE0's by 49%, HISS's by 41% and r²SCAN's by 27%. HSE06's changes between metals were off by 17% of the measured changes, within our bar of 50%. In crystalline β-Ga₂O₃ a spin resonance is put down to a hole that traps itself on one O, though that is disputed. r²SCAN's search found none there, which is a miss. HSE06's direct relaxation was added after that, and so doesn't count, but traps one, with its level 0.14 eV (3% of the gap) over the valence edge. HSE06's gap of amorphous InGaZnO₄ is 21% under measured ones, and DD-PBE0's and HISS's are 8 to 9% over.", "cell": {"atoms": "Ga60 Zn12 O102", "side_Å": 12.83, "film's_density_g/cm³": 5.2}, "site": "cell 3, site 171, an O that was chosen for having the largest share of its cell's highest filled level in r²SCAN", "that_O_in_the_perfect_film": {"its_metals_(and_how_many_O_each_has)": "Zn at 1.89 Å (5 O), Ga at 1.90 Å (5 O), Zn at 1.95 Å (4 O)", "Bader_charge_e": -1.31, "electron's_potential_energy_over_the_mean_at_O_eV": 1.04, "atoms_within_3.5_Å_of_it_xyz": "O 0.00 0.00 0.00; Zn -1.57 -0.21 -1.03; Ga -0.05 -1.49 1.18; Zn 1.48 1.19 -0.43; O -1.64 -1.97 0.12; O 1.21 -0.57 2.29; Ga 0.37 1.10 2.46; O 1.50 2.04 1.29; Ga 1.85 -1.77 -1.28; O 1.19 -2.66 0.24; O 2.78 -0.23 -1.04; O -1.45 0.15 2.66; O 0.44 -1.82 -2.45; O 0.50 2.71 -1.41; O -3.05 1.03 -0.82; Zn -0.79 -3.04 -1.31; O -1.03 0.73 -3.22"}, "cell's_gap_eV": {"r²SCAN": 2.12, "HSE06": 3.35, "DD-PBE0": 4.66, "HISS": 4.3, "HSE06, relaxed": 3.4}, "calculated_static_permittivity_in_the_correction": 11.0, "charges": [{"charge": "+2", "starting_structures": "60, of which 3 shared their charge with a band, or had no bond to hold it", "it_is": "a peroxide ion", "bonds": ["O–O at 1.513 Å"], "its_anions": [{"atom": "O", "its_metals_(and_how_many_O_each_has)": "Ga at 1.92 Å (4 O), Ga at 2.15 Å (5 O)", "Bader_charge_e": -0.72}, {"atom": "O", "its_metals_(and_how_many_O_each_has)": "Zn at 1.91 Å (4 O), Zn at 2.16 Å (5 O)", "Bader_charge_e": -0.7}], "from_the_chosen_site_Å": 1.77, "film's_change": {"furthest_move": "O by 1.55 Å", "move_over_0.5_Å": "4 O and 1 Ga", "bonds_broken": "3 Ga–O", "bonds_made": "1 Ga–O and 1 Zn–O"}, "atoms_within_3.5_Å_xyz": "O 0.11 -0.54 -0.51; O -0.11 0.54 0.51; Ga 1.66 -1.12 0.47; Zn -2.02 0.38 0.57; Ga 0.00 0.39 -2.44; Zn 1.41 2.02 0.98; O 2.62 0.40 0.57; O -1.39 1.53 -1.82; O 1.52 1.31 -1.89; O 0.74 -2.09 1.77; O -1.88 -1.21 1.83; Zn -0.96 -2.65 0.69; O -3.06 -0.46 -0.91; Ga -0.36 -1.17 3.00; O 0.15 3.40 0.19; O -0.72 -3.21 -1.11", "its_own_atoms'_wavenumbers_cm⁻¹": [812, 539, 506, 340, 240, 207], "formation_energy_eV": {"r²SCAN": 4.52, "HSE06": 5.0, "DD-PBE0": 6.15, "HISS": 5.99, "HSE06, relaxed": 5.03}, "of_which_the_images'_correction_in_r²SCAN_eV": 0.51}, {"charge": "+1", "starting_structures": "11, of which 10 spread the hole over many atoms", "atoms_with_at_least_0.1_of_the_hole's_spin": [{"atom": "O", "its_metals_(and_how_many_O_each_has)": "Zn at 1.93 Å (6 O), Ga at 1.99 Å (5 O), Zn at 2.01 Å (4 O)", "Bader_charge_e": -1.06, "spin": 0.41}, {"atom": "O", "its_metals_(and_how_many_O_each_has)": "Ga at 1.87 Å (4 O), Ga at 2.01 Å (5 O), Zn at 2.23 Å (6 O)", "Bader_charge_e": -1.07, "spin": 0.4, "from_the_first_Å": 2.52}], "from_the_chosen_site_Å": 0.17, "film's_change": {"furthest_move": "O by 1.49 Å", "move_over_0.5_Å": "2 O and 1 Zn", "bonds_broken": "1 Ga–O and 1 Zn–O", "bonds_made": "1 Zn–O"}, "atoms_within_3.5_Å_xyz": "O 0.00 0.00 0.00; Zn -1.54 -0.33 -1.12; Ga -0.20 -1.43 1.38; Zn 1.48 1.33 -0.34; O 0.18 -1.34 -2.13; O -1.73 -1.91 0.26; Ga 1.71 -1.66 -1.11; O 1.13 -0.51 2.36; O 0.98 -2.66 0.33; O 2.70 -0.16 -0.92; O 1.42 2.09 1.41; Ga 0.34 1.18 2.64; O 0.42 2.77 -1.31; O -1.49 0.15 2.76; O -3.02 1.04 -0.79; O -1.15 0.86 -3.17", "formation_energy_eV": {"r²SCAN": 2.29, "HSE06": 2.83, "DD-PBE0": 3.47, "HISS": 3.5, "HSE06, relaxed": 2.82}, "of_which_the_images'_correction_in_r²SCAN_eV": 0.15, "the_hole_as_it_relaxed_in_HSE06_directly,_with_that_method's_lengths_and_spins": {"atoms_with_at_least_0.1_of_the_hole's_spin": [{"atom": "O", "its_metals_(and_how_many_O_each_has)": "Ga at 1.87 Å (4 O), Ga at 2.04 Å (5 O), Zn at 2.41 Å (6 O)", "spin": 0.57}, {"atom": "O", "its_metals_(and_how_many_O_each_has)": "Zn at 1.93 Å (6 O), Zn at 2.02 Å (4 O), Ga at 2.02 Å (5 O)", "spin": 0.37, "from_the_first_Å": 2.38}], "from_the_chosen_site_Å": 2.7, "from_the_other_charges'_forms_Å": {"+2": 1.0}, "film's_change": {"furthest_move": "O by 1.46 Å", "move_over_0.5_Å": "2 O and 1 Zn", "bonds_broken": "1 Ga–O and 1 Zn–O"}, "formation_energy_eV": {"HSE06, relaxed": 2.82}}}], "between_the_charges'_forms_in_r²SCAN_Å": {"+2 and +1": 1.6}, "levels_from_the_conduction_edge_eV": {"(+2/0)": {"r²SCAN": -2.26, "HSE06": -2.5, "DD-PBE0": -3.07, "HISS": -2.99, "HSE06, relaxed": -2.52}, "(+2/+1)": {"r²SCAN": -2.23, "HSE06": -2.17, "DD-PBE0": -2.68, "HISS": -2.49, "HSE06, relaxed": -2.21}, "(+1/0)": {"r²SCAN": -2.29, "HSE06": -2.83, "DD-PBE0": -3.47, "HISS": -3.5, "HSE06, relaxed": -2.82}}, "those_levels_over_the_valence_edge_eV": {"(+2/0)": {"r²SCAN": -0.14, "HSE06": 0.84, "DD-PBE0": 1.58, "HISS": 1.31, "HSE06, relaxed": 0.88}, "(+2/+1)": {"r²SCAN": -0.11, "HSE06": 1.18, "DD-PBE0": 1.97, "HISS": 1.81, "HSE06, relaxed": 1.19}, "(+1/0)": {"r²SCAN": -0.17, "HSE06": 0.51, "DD-PBE0": 1.19, "HISS": 0.8, "HSE06, relaxed": 0.58}}, "correlation_energy_U,_the_second_electron's_level_less_the_first's_eV": {"r²SCAN": -0.06, "HSE06": -0.67, "DD-PBE0": -0.78, "HISS": -1.01, "HSE06, relaxed": -0.61}, "notes": ["In r²SCAN the level (+2/0) is under the valence edge, so that charge's holes would rather be in the band.", "In r²SCAN the level (+2/+1) is under the valence edge, so that charge's holes would rather be in the band.", "In r²SCAN the level (+1/0) is under the valence edge, so that charge's holes would rather be in the band."], "note_on_the_runs": "A run of rough relaxations has up to four, with the time of all and the steps of the longest.", "run_times": ["rough r²SCAN relaxations of a search, in our DFT code, 36 runs (174 atoms): 55 to 4,215 s each on 4 vCPUs (AMD EPYC, Intel Xeon).", "relaxations with a learned potential, and not DFT (174 atoms): 8 s on one shared H100.", "r²SCAN relaxation and single point, in our DFT code, 5 runs (174 atoms): 257 to 599 s each on 8 vCPUs (AMD EPYC, Intel Xeon).", "single points in HSE06, DD-PBE0, HISS, with the search for lower states, in our DFT code, 3 runs (174 atoms): 53 to 144 s each on one H100.", "HSE06 relaxation and single point, in our DFT code, 4 runs (174 atoms): 24 to 61 s each on one H100.", "r²SCAN force constants by finite differences, in our DFT code, 2 runs (174 atoms): 292 to 1,015 s each on 8 vCPUs (Intel Xeon).", "single points in r²SCAN, HSE06, DD-PBE0, HISS, with the search for lower states, in our DFT code (174 atoms): 124 s on one H100.", "single points in HSE06, with the search for lower states, in our DFT code (174 atoms): 39 s on one H100."]}